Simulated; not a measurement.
{"formula": "Ca4AsPO", "space_group": "I4mm", "property": "point defect", "of": {"defect": "C on P's site"}, "method": {"name": "HSE06 supercell at one k-point, with the atoms held where r²SCAN left them after a search in PBEsol, and corrected for its size", "program": "VASP 6.6.1, with our DFT code for the band gap and the permittivities, and pydefect 0.10.1 for the correction"}, "notes": ["Charges from +3 to −1 were calculated, in a supercell of 49 atoms whose images lie 10.1 Å apart. There, at one mean-value k-point, away from Γ, VASP relaxed 18 defect structures with PBEsol, and then, with r²SCAN, the best at each charge that the defect held. A relaxation stops, often at its first step in the second functional, once it is predicted to gain under 4 meV more in the first or 8 meV in the second, and that gain is counted. One that runs out of steps may have up to 50 meV left. The size correction (after Kumagai and Oba) uses a static permittivity of 21 to 24 by axis.", "Each charge's spin was chosen at a k-point that splits degenerate levels, and in PBEsol unless another came close there, so a higher one may be the true one. Only the nearest neighbours are listed, so longer bonds may be left out.", "The remaining notes are on the crystal's structure and ground state.", "The gap in r²SCAN is typically 20 to 30% too narrow, by our tests."], "structure": {"cell": {"a": 4.508, "c": 15.245}, "sites": [["Ca", "2a", 0, 0, 0], ["Ca", "2a", 0, 0, 0.3455], ["Ca", "4b", 0, 0.5, 0.1679], ["As", "2a", 0, 0, 0.8071], ["P", "2a", 0, 0, 0.5342], ["O", "2a", 0, 0, 0.164]], "relaxed_in": "r²SCAN", "starting_structure": "a calculated one from the Alexandria database"}, "values": {"host_band_gap_eV": 2.03, "stable_charges": [1, 0, -1], "transition_levels": [{"charges": "+1/0", "above_valence_band_eV": 0.39, "below_conduction_band_eV": 1.64}, {"charges": "0/-1", "above_valence_band_eV": 0.98, "below_conduction_band_eV": 1.05}]}, "ground_state": {"method": "r²SCAN", "program": "our DFT code", "energy_above_hull_meV_per_atom": 1, "magnetic_order": "none"}, "notes_on_the_results": {"notes": ["VASP then ran HSE06 on three of the defect's structures and on the perfect cell, with the atoms held. Those are the states that were stable in r²SCAN or might become so, and the hybrid hasn't tested any other charge. The valence-band top is the perfect cell's highest level, moved by r²SCAN's step from its k-point to the true top, and the gap of 2.0 eV is HSE06's by our DFT code.", "As the Fermi level rises through the gap, the defect's charge goes from +1 to 0, then −1. (+1/0) lies 0.39 eV above the valence-band top and 1.64 eV below the conduction-band bottom. (0/−1) lies 0.98 eV above the valence-band top and 1.05 eV below the conduction-band bottom.", "Counting from the valence-band top, the study from r²SCAN's energies, in the same gap, has (+1/0) at 0.36 eV; (0/−1) at 0.98 eV.", "At a charge of −1, it has 6 Ca at 2.48 to 3.36 Å, where P had 9 Ca at 2.88 to 3.23 Å (of which 3 Ca are now 3.45 to 3.52 Å away), and lies 0.3 Å off the site. At a charge of 0, with one unpaired electron and 73% of the atoms' spin on one C, it has 5 Ca at 2.47 to 2.75 Å, where P had 9 Ca at 2.88 to 3.23 Å (of which 4 Ca are now 3.46 to 3.55 Å away). At a charge of +1, with two unpaired electrons and 76% of the atoms' spin on one C, it has 5 Ca at 2.64 to 2.82 Å, where P had 9 Ca at 2.88 to 3.23 Å (of which 4 Ca are now 3.48 to 3.60 Å away)."], "on_the_method": {"known_error": "Only two deep acceptors' levels were checked, which were 0.06 and 0.13 eV deeper than measured."}}, "run_times": {"this_property": ["Our DFT code, r²SCAN single point (7 atoms, 75 k-points): 5 s on 4 vCPUs (Intel Xeon).", "Our DFT code, HSE06 single point with band energies (7 atoms, 75 k-points, bands at 1 k-point): 16 s on 16 vCPUs (AMD EPYC).", "Our DFT code, r²SCAN single point with band energies (7 atoms, 147 k-points, bands at 4 k-points): 6 s on 4 vCPUs (Intel Xeon).", "Our DFT code, r²SCAN DFPT Γ-point phonons, permittivity and Born charges with their ground state (7 atoms, 100 k-points, 600-point k-mesh for the density and further k-points of its own for the field's response): 45 s on 16 vCPUs (Intel Xeon).", "pydefect, finite-size charge corrections, 25 runs: 2 to 4 s each on 4 vCPUs, summing to 65 s.", "Its runs, timed or not, include those on the perfect crystal, and the semilocal search for the defect's structures."]}}